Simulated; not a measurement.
{"formula": "LaBiO2Se", "space_group": "P2_1/m", "property": "dielectric response", "method": {"name": "r²SCAN perturbation theory, at 0 K", "program": "dft", "known_error": "In our tests of r²SCAN on salts of Pb or Bi, without spin–orbit coupling, the static permittivity was typically 17% from the measured one and up to 68% (12 crystals), and no electronic permittivity under 10 was compared with a measurement."}, "notes": ["The indices and the reflectance, at normal incidence, hold well below the gap and above the vibrations, and the polarisability is by Clausius and Mossotti's relation. A single permittivity is a mean over directions, and the single index and the reflectance follow from the mean electronic permittivity. The principal indices are listed lowest first, and the birefringence is their spread.", "Tensors have x along a and y in the plane of a and b, and a Born tensor is that of the atom at its site's listed position, with a row for each direction of the field. An element's sites are numbered in the structure's order.", "The listed frequencies are harmonic, at Γ and transverse, with each degenerate set given once. Stability away from Γ wasn't calculated.", "The remaining notes are on the crystal's structure and ground state.", "Without spin–orbit coupling, the gap in r²SCAN of a compound of Pb, Bi or Po can be far wider than the real one, as it is in PbTe and Bi₂Te₃.", "With spin–orbit coupling a gap in r²SCAN is usually too narrow, so it needn't be nearer the real one than the gap without."], "caution": "Some of these results are doubtful; see the notes after them.", "structure": {"cell": {"a": 6.844, "b": 4.105, "c": 7.88, "beta": 106.61}, "sites": [["La", "2e", 0.1889, 0.25, 0.4151], ["Bi", "2e", 0.1869, 0.25, 0.9308], ["O", "2e", 0.0071, 0.25, 0.6341], ["O", "2e", 0.9786, 0.25, 0.1107], ["Se", "2e", 0.5573, 0.25, 0.753]], "relaxed_in": "r²SCAN", "starting_structure": "a calculated one from the Alexandria database"}, "values": {"static_permittivity": 28.8, "electronic_permittivity": 6.51, "ionic_permittivity": 22.3, "refractive_index": 2.55, "principal_refractive_indices": [2.526, 2.528, 2.599], "birefringence": 0.073, "reflectance_below_the_gap": 0.191, "electronic_polarisability_Å3_per_formula_unit": 16.4, "static_permittivity_tensor": [[21.8, 0, 0.1], [0, 34.4, 0], [0.1, 0, 30.3]], "electronic_permittivity_tensor": [[6.39, 0, 0.02], [0, 6.38, 0], [0.02, 0, 6.75]], "born_charges_e": [{"site": "La", "mean": 4.31, "tensor": [[4.05, 0, -0.1], [0, 3.98, 0], [-0.22, 0, 4.91]]}, {"site": "Bi", "mean": 4.85, "tensor": [[4.88, 0, -0.02], [0, 5.0, 0], [0.18, 0, 4.67]]}, {"site": "O1", "mean": -3.16, "tensor": [[-3.06, 0, 0.01], [0, -2.65, 0], [0.24, 0, -3.79]]}, {"site": "O2", "mean": -3.24, "tensor": [[-3.2, 0, 0.15], [0, -3.85, 0], [-0.18, 0, -2.67]]}, {"site": "Se", "mean": -2.76, "tensor": [[-2.67, 0, -0.03], [0, -2.48, 0], [-0.02, 0, -3.12]]}], "infrared_active_frequencies_cm-1": [63, 74, 88, 97, 129, 176, 250, 273, 341, 352, 402, 432], "permittivity_that_each_adds": [4.67, 1.62, 0.94, 4.82, 2.47, 0.06, 3.72, 2.64, 0.28, 0.0, 0.93, 0.17], "other_optical_frequencies_cm-1": [60, 69, 80, 95, 106, 112, 129, 157, 188, 301, 357, 358, 412, 414, 419], "highest_polar_longitudinal_frequency_cm-1": 512}, "ground_state": {"method": "r²SCAN", "program": "dft", "energy_above_hull_meV_per_atom": 48, "magnetic_order": "none"}, "notes_on_the_results": {"notes": ["The k-mesh may be coarse for the vibrations. It wasn't refined further, since a small error in their forces would change the static permittivity by under 4%.", "Of the 22.3 that the ions add to the mean permittivity, 4.82 comes from the vibration at 97 cm⁻¹ (kinetic energy 77% Se and 21% Bi), 4.67 from that at 63 cm⁻¹ (46% Bi and 44% Se) and 3.72 from that at 250 cm⁻¹ (92% O). The polar vibrations' mean frequency, weighted by what each adds and taken over inverse squares, is 97 cm⁻¹.", "The lowest optical vibration's kinetic energy is 55% Bi and 38% Se, and the highest one's 96% O.", "The structure's symmetry forbids piezoelectricity.", "The remaining notes are on the crystal's structure and ground state.", "The crystal lies 48 meV per atom above another structure of this formula, one from our own calculations in space group Cmcm."]}, "run_times": {"this_property": ["r²SCAN DFPT Γ-point phonons, permittivity and Born charges with their ground state (10 atoms, 72 k-points, further k-points of its own for the field's response): 65 s on 16 vCPUs (Intel Xeon)."]}}